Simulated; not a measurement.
{"formula": "Sn3Te4", "space_group": "R-3m", "property": "relaxed structure and formation energy", "method": {"name": "r²SCAN+rVV10", "program": "dft", "known_error": "On layered crystals in our tests, it missed measured formation enthalpies by 0.08 eV per atom and volumes by 1.9% on average. Its competing phases and elements may have used any of our builds. Put on one zero, their energies agreed within 0.13 meV per atom in nine of ten, but about one magnetic run in fifty ended in another state."}, "notes": ["A learned potential took the relaxation's first steps, and DFT finished it. No distortion of lower symmetry was looked for, except any that an order of spins or orbitals brings, so the crystal may be unstable against one.", "The values with spin–orbit coupling rest on a further run, with no atom moved. All the others leave it out.", "The hull is built from a list of measured and predicted phases of these elements, in the same method. Most of those were relaxed by a learned potential and then loosely by DFT, which in a few left the potential's cell as it was.", "The states at the Fermi level are averaged over about 0.1 eV.", "A label such as Sn1 counts that element's sites, in the structure's order.", "The formation energy is relative to grey Sn and trigonal Te.", "Our list of phases has no other structure of this formula, so none was compared."], "structure": {"cell": {"a": 4.266, "c": 42.544}, "sites": [["Sn", "3a", 0, 0, 0], ["Sn", "6c", 0, 0, 0.2417], ["Te", "6c", 0, 0, 0.1301], ["Te", "6c", 0, 0, 0.3764]], "relaxed_in": "r²SCAN+rVV10", "before_relaxation": {"source": "a calculated one from the Alexandria database", "space_group": "R-3m", "cell": {"a": 4.396, "c": 41.121}, "sites": [["Sn", "3a", 0, 0, 0], ["Sn", "6c", 0, 0, 0.2405], ["Te", "6c", 0, 0, 0.1323], ["Te", "6c", 0, 0, 0.3772]]}}, "values": {"formation_energy_eV_per_atom": -0.252, "energy_above_hull_meV_per_atom": 0, "cohesive_energy_eV_per_atom": 3.17, "band_gap_eV": 0.0, "states_at_fermi_level_per_eV_per_atom": 0.56, "unenhanced_sommerfeld_coefficient_mJ_per_K2_per_mol_of_atoms": 1.31, "density_g_per_cm3": 6.44, "volume_Å3_per_atom": 31.93, "magnetic_order": "none", "formation_energy_with_spin_orbit_eV_per_atom": -0.246, "band_gap_with_spin_orbit_eV": 0.0, "states_at_fermi_level_with_spin_orbit_per_eV_per_atom": 0.55, "dimensions_of_bonding": 2, "is_polar": false, "nearest_neighbours_Å": {"Sn–Te": 2.96}, "neighbours": {"Sn1": "6 Te at 3.07 Å [SnTe₆ octahedron]", "Sn2": "6 Te (3 at 2.96 and 3 at 3.21 Å) [SnTe₆ octahedron, angles 83 to 92°]", "Te1": "3 Sn at 2.96 Å", "Te2": "6 Sn (3 at 3.07 and 3 at 3.21 Å)"}, "lowest_mixture_of_other_formulas": [{"formula": "Sn5Te7", "space_group": "P-3m1", "share_of_atoms": 0.571, "formation_energy_eV_per_atom": -0.244, "structure_is_by_analogy": true}, {"formula": "Sn4Te5", "space_group": "P-3m1", "share_of_atoms": 0.429, "formation_energy_eV_per_atom": -0.26, "structure_is_by_analogy": true}], "energy_above_that_mixture_meV_per_atom": -1}, "notes_on_the_results": {"notes": ["Through its 6 Te, Sn1 shares edges with 12 Sn, and corners with 6 Sn (Sn–Te–Sn 177°). Through its 6 Te, Sn2 shares edges with 9 Sn, and corners with 3 Sn (Sn–Te–Sn 177°).", "The strongest bonds, judged by their lengths, form layers, and the shortest contact between those is Te–Te at 3.97 Å.", "The relaxed crystal is itself among the listed phases, one from Alexandria.", "No lower state came from starting with parallel or opposed spins."]}, "run_times": {"relaxation_and_ground_state": ["The learned potential PET-MAD, first guess at the structure, which DFT may not use (7 atoms): 10 s on 4 vCPUs (Intel Xeon).", "r²SCAN+rVV10 single point, 5 runs (7 atoms): from 7 s (128 k-points, light settings) to 11 s (128 k-points, spin-polarised, light settings) on 4 vCPUs, summing to 47 s.", "r²SCAN+rVV10 single point, 4 runs (14 atoms, 64 k-points, spin-polarised, light settings): 6 to 10 s each on 16 vCPUs, summing to 34 s.", "r²SCAN+rVV10 relaxation, 2 runs (7 atoms): 12 s (196 k-points, 8 steps) and 15 s (432 k-points, 7 steps) on 16 vCPUs (AMD EPYC).", "r²SCAN+rVV10 single point with band energies (7 atoms, 256 k-points, bands at 111 k-points): 6 s on 16 vCPUs (AMD EPYC).", "r²SCAN+rVV10 single point with density of states (7 atoms, 100 k-points, 800-point k-mesh for the density of states): 5 s on 16 vCPUs (AMD EPYC).", "r²SCAN+rVV10+SOC single point with density of states (7 atoms, 100 k-points, 800-point k-mesh for the density of states): 17 s on 16 vCPUs (AMD EPYC).", "Together these used 28 vCPU-minutes."]}}